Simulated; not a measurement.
{"formula": "ZrPd2Zn3", "space_group": "P4mm", "property": "relaxed structure and formation energy", "method": {"name": "r²SCAN", "program": "dft", "known_error": "On alloys and other crystals with few anions or none in our tests, it missed measured formation enthalpies by 0.05 eV per atom and volumes by 1.5% on average. Its competing phases and elements may have used any of our builds. Put on one zero, their energies agreed within 0.13 meV per atom in nine of ten, but about one magnetic run in fifty ended in another state."}, "notes": ["A learned potential took the relaxation's first steps, and DFT finished it. No distortion of lower symmetry was looked for, except any that an order of spins or orbitals brings, so the crystal may be unstable against one.", "The hull is built from a list of measured and predicted phases of these elements, in the same method. Most of those were relaxed by a learned potential and then loosely by DFT, which in a few left the potential's cell as it was.", "In our tests the cohesive energies of 22 transition metals missed by 0.4 eV per atom on average, and a compound carries its elements' errors in proportion.", "The states at the Fermi level are averaged over about 0.1 eV.", "A label such as Pd1 counts that element's sites, in the structure's order.", "The formation energy is relative to ω-Zr (lower in r²SCAN than its usual form), fcc Pd (ferromagnetic in r²SCAN, unlike the real metal; the moments lower that metal by about 10 meV per Pd atom) and hcp Zn.", "Our list of phases has no other structure of this formula, so none was compared."], "caution": "Some of these results are doubtful; see the notes after them.", "structure": {"cell": {"a": 3.179, "c": 9.21}, "sites": [["Zr", "1a", 0, 0, 0], ["Pd", "1a", 0, 0, 0.3537], ["Pd", "1b", 0.5, 0.5, 0.8043], ["Zn", "1a", 0, 0, 0.6561], ["Zn", "1b", 0.5, 0.5, 0.2029], ["Zn", "1b", 0.5, 0.5, 0.5009]], "relaxed_in": "r²SCAN", "before_relaxation": {"source": "a calculated one from the Open Quantum Materials Database", "space_group": "P4mm", "cell": {"a": 3.161, "c": 9.54}, "sites": [["Zr", "1a", 0, 0, 0], ["Pd", "1a", 0, 0, 0.3494], ["Pd", "1b", 0.5, 0.5, 0.8061], ["Zn", "1a", 0, 0, 0.6574], ["Zn", "1b", 0.5, 0.5, 0.1981], ["Zn", "1b", 0.5, 0.5, 0.4976]]}}, "values": {"formation_energy_eV_per_atom": -0.445, "energy_above_hull_meV_per_atom": 101, "cohesive_energy_eV_per_atom": 3.5, "band_gap_eV": 0.0, "states_at_fermi_level_per_eV_per_atom": 0.47, "unenhanced_sommerfeld_coefficient_mJ_per_K2_per_mol_of_atoms": 1.11, "density_g_per_cm3": 8.92, "volume_Å3_per_atom": 15.51, "magnetic_order": "ferromagnetic", "kind_of_order_is_decided_in_this_method": false, "net_moment_μB_per_formula_unit": 0.64, "dimensions_of_bonding": 3, "is_polar": true, "nearest_neighbours_Å": {"Pd–Zn": 2.63, "Zr–Pd": 2.88}, "neighbours": {"Zr": "5 Pd (4 at 2.88 and 1 at 3.26 Å), 5 Zn (4 at 2.92 and 1 at 3.17 Å) and 4 Zr at 3.18 Å", "Pd1": "9 Zn (4 at 2.63, 4 at 2.64 and 1 at 2.78 Å), 4 Pd at 3.18 Å and 1 Zr at 3.26 Å", "Pd2": "5 Zn (4 at 2.63 and 1 at 2.79 Å), 4 Zr at 2.88 Å and 4 Pd at 3.18 Å", "Zn1": "5 Pd (4 at 2.63 and 1 at 2.78 Å), 4 Zn at 2.66 Å and 1 Zr at 3.17 Å", "Zn2": "4 Pd at 2.64 Å, 5 Zn (1 at 2.74 and 4 at 3.18 Å) and 4 Zr at 2.92 Å", "Zn3": "5 Pd (4 at 2.63 and 1 at 2.79 Å) and 5 Zn (4 at 2.66 and 1 at 2.74 Å)"}, "lowest_mixture_of_other_formulas": [{"formula": "PdZn", "space_group": "P4/mmm", "share_of_atoms": 0.444, "formation_energy_eV_per_atom": -0.596, "structure_is_from": "the Materials Project"}, {"formula": "ZrZn2", "space_group": "Fd-3m", "share_of_atoms": 0.333, "formation_energy_eV_per_atom": -0.374, "structure_is_from": "the Materials Project"}, {"formula": "ZrPd2Zn", "space_group": "Pmmn", "share_of_atoms": 0.222, "formation_energy_eV_per_atom": -0.7, "structure_is_from": "OQMD"}], "energy_above_that_mixture_meV_per_atom": 101}, "notes_on_the_results": {"notes": ["The magnetic order is undecided, since the lowest states are too close to rank with confidence. DFT often gives a metal weak moments that the real one lacks, so this one's may not be real."]}, "run_times": {"relaxation_and_ground_state": ["The learned potential PET-MAD, first guess at the structure, which DFT may not use (6 atoms): 11 s on 4 vCPUs (AMD EPYC).", "r²SCAN single point, 15 runs: from 4 s (6 atoms, 384 k-points, light settings) to 33 s (12 atoms, 200 k-points, spin-polarised, light settings) on 4 vCPUs (AMD EPYC), summing to 4.3 min.", "r²SCAN single point, 2 runs (spin-polarised): 26 s (12 atoms, 484 k-points) and 54 s (24 atoms, 96 k-points, light settings) on 16 vCPUs (Intel Xeon).", "r²SCAN relaxation (6 atoms, 392 k-points, 4 steps): 9 s on 4 vCPUs (AMD EPYC).", "r²SCAN relaxation (6 atoms, 392 k-points, spin-polarised, 5 steps): 10 s on 16 vCPUs (AMD EPYC).", "r²SCAN single point with band energies (6 atoms, 968 k-points, bands at 234 k-points, spin-polarised): 33 s on 16 vCPUs (AMD EPYC).", "Together these used 51 vCPU-minutes."]}}